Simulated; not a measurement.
{"compound": "Li2Pb2(OtBu)6", "formula": "C24H54Li2O6Pb2", "g_per_mol": 867.0, "ligands_with_charges_guessed_from_their_bond_lengths": {"OtBu": "CC(C)(C)[O-], bound 4 by 1 O to 2 metal atoms, 2 by 1 O to 3 metal atoms"}, "crystal": "The start is a measured structure (at 150 K, Wang et al., 2015, doi:10.1021/acs.organomet.5b00052; COD 4087390). As it's used here, it's in P2_1/c and is made of molecules, with 2 C24H54Li2O6Pb2 in a primitive cell.", "method": "Plane-wave PAW DFT in VASP 6.6.1, at 520 eV, without spin–orbit coupling. rev-vdW-DF2 relaxed the crystal, with its cell and in its starting symmetry unless a mode at Γ proved clearly unstable, and the free molecule. r²SCAN-D4, r²SCAN+rVV10 and, in all but the dearest crystals, PBE0-D4 are single points on those structures. The compound is taken to stay this crystal and to evaporate whole: melting, other crystal forms, the loss of a ligand and decomposition weren't calculated, so a value doesn't show that it can be sublimed. Each molecule is in a cube that keeps it over 9 Å from its images, with a dipole correction. The crystal's k-mesh is 2×2×1 for its energies, in a primitive cell of 9.5×9.9×18.3 Å, and repeats over at least 10.5 Å for its relaxation. PBE0's exact exchange is cut off at 7 Å in both phases. No larger or smaller molecule was tried in the vapour. Its vibrations weren't calculated, so it has no vapour pressure, and the crystal's stability is untested.", "known_errors": ["In a check against measurements, rev-vdW-DF2 met our marks for enthalpies and temperatures, but missed our mark for changes between like compounds. They're mostly halides, carbonyls, cyclopentadienyls and β-diketonates, with no amide or alkoxide. Some vibrations, single points and gases' shapes were redone after its first scores.", "On 69 measured crystals the enthalpy's mean error was 13% in rev-vdW-DF2, 13% in r²SCAN-D4, 19% in r²SCAN+rVV10 and 11% in PBE0-D4, with biases of +8%, +3%, +17% and +3%. Part of that is the measurements', as two of one compound differ by 13% on average, in the 39 that have several. In rev-vdW-DF2 the change between 92 like pairs was off by 14 kJ/mol (81% of its mean size), with the right sign in 40 of the 53 changes of 10 kJ/mol or more.", "On 29, the kelvins at which a measured pressure is reached were off by 8%, 12%, 8% and 12%, in that order of methods, and the pressures by a mean 1.0, 1.6, 1.0 and 1.7 powers of ten. For the 16 metal-organics, hypothetical packings included, log10 of the calculated pressure over the measured one averaged +1.2, +1.9, +0.1 and +2.4, and 9 M(acac)3's entropies of sublimation were 12 to 20% too high, which r²SCAN+rVV10's high enthalpies offset.", "Hypothetical packings were off by 24% in 25 enthalpies and 15% in 6 temperatures, in rev-vdW-DF2. The worst temperature, ZrBr4's, was off by -44%.", "A second DFT program, our DFT code, repeated 44 early crystals' static energies on the same structures. It differed by a mean 1.5% in r²SCAN+rVV10, but was always lower in rev-vdW-DF2: by 4 to 7% for compounds with carbon, and by up to 18% for halides.", "In small crystals, 680 eV (six tested) or finer grids (five) moved the static energies by 0.6% at most. Another 3 Å on the least vacuum and the mesh's least repeat (eleven) moved them by up to 0.3%, or 2% in SbI3. A larger cell for the vibrations moved six crystals' entropies by up to 1.6%, and their lowest optical modes by up to 7%, but in 39 whose first cell had forces of over 0.04 eV/Å it moved the entropy by up to 6%, and in 17 of those a low mode by 10 to 58%. ", "For a random 30 early molecules of over 35 atoms, a longer search of the gas's shapes, from another seed, gained at most 0.6 kJ/mol (0.3% of the static energy). "], "spin": {"net_unpaired_electrons": "0", "about": "No other spin of the crystal's own molecule was calculated."}, "sublimation": [{"change": "Li2Pb2(OtBu)6, crystal → Li2Pb2(OtBu)6, gas", "static_energy_kJ_per_mol": {"rev-vdW-DF2": 143.4, "r²SCAN-D4": 125.6, "r²SCAN+rVV10": 148.0, "PBE0-D4": 124.8, "range": "23.2 kJ/mol, 17% of their mean size"}, "enthalpy_at_298_K_kJ_per_mol_guessed_as_2RT_less": {"rev-vdW-DF2": 138.4, "r²SCAN-D4": 120.7, "r²SCAN+rVV10": 143.0, "PBE0-D4": 119.8, "range": "23.2 kJ/mol, 18% of their mean size"}}], "parts_of_the_first_static_energy_kJ_per_mol": {"parting_the_rigid_molecules_in_rev-vdW-DF2": 145.5, "their_relaxing_in_the_gas_in_rev-vdW-DF2": -2.1, "the_D4_term_of_r²SCAN-D4": 92.8, "the_D4_term_of_PBE0-D4": 144.0}, "in_rev-vdW-DF2": {"mean_bonds_Å": {"measured": {"Pb–O": 2.207, "Li–O": 1.995, "Li to Li (bridged, and perhaps no bond)": 2.649}, "relaxed_crystal": {"Pb–O": 2.249, "Li–O": 1.988, "Li to Li (bridged, and perhaps no bond)": 2.63}, "gas": {"Pb–O": 2.249, "Li–O": 1.991, "Li to Li (bridged, and perhaps no bond)": 2.623}}, "crystal": {"density_g_per_cm3": 1.751, "short_contacts_between_molecules_Å": {"C···H": 2.82, "H···H": 2.3, "C···C": 3.73, "Pb···Pb": 4.19}, "space_group": "P2_1/c", "hall_symbol": "-P 2ybc", "cell_Å_and_degrees": [9.459, 18.292, 9.947, 90.0, 107.202, 90.0], "fractional_sites": "Pb 0.8156 0.5061 0.5750; O 0.6883 0.5698 0.6943; O 0.3054 0.6012 0.4474; O 0.5999 0.5293 0.4106; C 0.8917 0.5870 0.9094; C 0.6479 0.6513 0.8671; C 0.8179 0.6861 0.7267; C 0.1167 0.6655 0.2670; C 0.3376 0.7302 0.4266; C 0.1404 0.6815 0.5242; C 0.6988 0.6276 0.3004; C 0.4549 0.5701 0.1803; C 0.6890 0.4983 0.2120; C 0.7616 0.6224 0.7975; C 0.2252 0.6682 0.4163; C 0.6111 0.5558 0.2779; Li 0.4979 0.5662 0.5511; H 0.8534 0.5393 0.9566; H 0.9442 0.6259 0.9940; H 0.9779 0.5684 0.8626; H 0.5526 0.6755 0.7871; H 0.6965 0.6937 0.9463; H 0.6068 0.6065 0.9194; H 0.9033 0.6671 0.6793; H 0.8667 0.7297 0.8027; H 0.7258 0.7097 0.6424; H 0.0324 0.6226 0.2594; H 0.0578 0.7177 0.2374; H 0.1764 0.6530 0.1900; H 0.3986 0.7220 0.3491; H 0.2825 0.7841 0.4073; H 0.4182 0.7311 0.5327; H 0.2180 0.6826 0.6315; H 0.0599 0.6371 0.5192; H 0.0791 0.7337 0.5050; H 0.6456 0.6683 0.3515; H 0.7048 0.6504 0.1996; H 0.8137 0.6196 0.3680; H 0.3890 0.5196 0.1654; H 0.4591 0.5909 0.0775; H 0.3997 0.6106 0.2290; H 0.8047 0.4897 0.2777; H 0.6309 0.4455 0.2023; H 0.6924 0.5153 0.1067"}, "gas": {"Li2Pb2(OtBu)6": {"search": "The learned potential OrbMol-v2 relaxed 32 shaken starts, with any groups turned, and no other isomer tried. DFT relaxed the shape that it has in the crystal's start, and the potential's lowest. They ended within 0.3 kJ/mol.", "ligand_atoms_at_bonding_distance": "Pb has 3 O (×2); Li has 4 O (×2)", "dipole_D": 0.0, "structure_Å": "Pb -0.638 -0.152 2.789; Pb 0.638 0.152 -2.789; O 1.491 0.007 2.077; O 1.598 -1.377 -1.445; O -1.598 1.377 1.445; O -1.491 -0.007 -2.077; O -0.682 -1.174 0.788; O 0.682 1.174 -0.788; C 2.447 1.043 4.063; C 3.872 0.206 2.175; C 2.665 -1.430 3.645; C 2.100 -3.060 -3.133; C 2.952 -3.232 -0.778; C 3.867 -1.466 -2.308; C -2.100 3.060 3.133; C -2.952 3.232 0.778; C -3.867 1.466 2.308; C -2.447 -1.043 -4.063; C -3.872 -0.206 -2.175; C -2.665 1.430 -3.645; C -0.463 -3.422 1.693; C -1.207 -3.029 -0.666; C -2.725 -2.419 1.230; C 1.207 3.029 0.666; C 2.725 2.419 -1.230; C 0.463 3.422 -1.693; C 2.592 -0.043 2.986; C 2.611 -2.264 -1.921; C -2.611 2.264 1.921; C -2.592 0.043 -2.986; C -1.262 -2.492 0.767; C 1.262 2.492 -0.767; Li 1.178 -0.522 0.241; Li -1.178 0.522 -0.241; H 1.547 0.866 4.677; H 2.356 2.035 3.596; H 3.315 1.055 4.743; H 3.965 -0.546 1.374; H 4.769 0.144 2.811; H 3.843 1.204 1.711; H 2.736 -2.211 2.871; H 1.758 -1.624 4.243; H 3.536 -1.519 4.314; H 1.877 -2.384 -3.977; H 2.850 -3.789 -3.482; H 1.179 -3.603 -2.872; H 2.066 -3.824 -0.502; H 3.759 -3.925 -1.066; H 3.283 -2.667 0.109; H 4.214 -0.871 -1.449; H 3.646 -0.772 -3.137; H 4.687 -2.127 -2.631; H -2.850 3.789 3.482; H -1.179 3.603 2.872; H -1.877 2.384 3.977; H -2.066 3.824 0.502; H -3.759 3.925 1.066; H -3.283 2.667 -0.109; H -4.214 0.871 1.449; H -3.646 0.772 3.137; H -4.687 2.127 2.631; H -1.547 -0.866 -4.677; H -2.356 -2.035 -3.596; H -3.315 -1.055 -4.743; H -3.965 0.546 -1.374; H -4.769 -0.144 -2.811; H -3.843 -1.204 -1.711; H -1.758 1.624 -4.243; H -3.536 1.519 -4.314; H -2.736 2.211 -2.871; H 0.598 -3.428 1.400; H -0.845 -4.455 1.650; H -0.524 -3.091 2.745; H -1.755 -2.355 -1.337; H -1.644 -4.040 -0.719; H -0.165 -3.060 -1.012; H -2.798 -2.083 2.280; H -3.285 -1.706 0.605; H -3.215 -3.404 1.165; H 1.755 2.355 1.337; H 1.644 4.040 0.719; H 0.165 3.060 1.012; H 3.285 1.706 -0.605; H 2.798 2.083 -2.280; H 3.215 3.404 -1.165; H -0.598 3.428 -1.400; H 0.524 3.091 -2.745; H 0.845 4.455 -1.650"}}}, "run_times": ["r²SCAN single point on a molecule, to choose its spin, in VASP (88 atoms): 78 s on 32 vCPUs (Intel Xeon).", "rev-vdW-DF2 relaxation of a crystal and its cell in VASP (176 atoms): 1,728 s on 16 vCPUs (AMD EPYC).", "single points on a crystal, up to r²SCAN+rVV10, in VASP (176 atoms): 811 s on 16 vCPUs (Intel Xeon).", "single points on a crystal, up to PBE0, in VASP (176 atoms): 3,834 s on 32 vCPUs (Intel Xeon).", "rev-vdW-DF2 single point on a molecule in its crystal's shape, in VASP (88 atoms): 177 s on 32 vCPUs (AMD EPYC).", "a search of a molecule's shapes, with the learned potential OrbMol-v2 (88 atoms): 384 s on 8 vCPUs (AMD EPYC).", "rev-vdW-DF2 relaxation of a molecule in VASP, 2 runs (88 atoms): 578 to 840 s each on 32 vCPUs (AMD EPYC, Intel Xeon).", "single points on a molecule, up to r²SCAN+rVV10, in VASP (88 atoms): 837 s on 32 vCPUs (AMD EPYC).", "single points on a molecule, up to PBE0, in VASP (88 atoms): 1,076 s on 32 vCPUs (Intel Xeon)."]}